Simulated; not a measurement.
{"formula": "Zn(H2PO2)2", "space_group": "Pmma", "property": "quasiparticle band gap", "method": {"name": "G₀W₀ from r²SCAN with the DFT code's correction for the incomplete basis and the self-energy's off-diagonal terms, without phonons or spin–orbit coupling, but for the values that name the coupling", "program": "The DFT code, with the basis correction and the off-diagonal terms from", "known_error": "In our tests on 8 compounds of Zn, G₀W₀ from r²SCAN with the basis correction and the self-energy's diagonal alone missed 4 measured band gaps by 0.3 eV on average (by 11% in the median) and by 0.6 at worst, and was too wide in 3 and too narrow in 1. It lay from 0.13 eV below to 1.20 eV above the 4 measured optical gaps, which excitons can lower, and differed from them by 18% in the median. Spin–orbit coupling was included in those tests. This record also has the off-diagonal terms, which usually narrow the gaps of Zn's oxides. With them and with spin–orbit coupling, in 3 compounds of Zn, G₀W₀ from r²SCAN missed 3 measured band gaps by 0.2 eV on average (by 9% in the median) and by 0.3 at worst, and was too wide in 2 and too narrow in 1."}, "notes": ["For the gap with spin–orbit coupling, each band edge is moved as the coupling moves it in r²SCAN.", "Excitons absorb light below this gap: by some tens of meV in a covalent semiconductor, by up to several tenths of an eV in an oxide, and by 1 to 4 eV where molecular ions or separate groups, such as NO₂⁻ or VO₄³⁻, hold them.", "Coordinates of k are in the reciprocal axes of the conventional cell."], "structure": {"cell": {"a": 6.372, "b": 5.358, "c": 7.234}, "sites": [["Zn", "2a", 0, 0, 0], ["H", "4j", 0.0736, 0.5, 0.2624], ["H", "4k", 0.25, 0.2074, 0.5], ["P", "2e", 0.25, 0, 0.6196], ["P", "2f", 0.25, 0.5, 0.1456], ["O", "4i", 0.0461, 0, 0.7271], ["O", "4k", 0.25, 0.2612, 0.0318]], "relaxed_in": "r²SCAN+rVV10", "starting_structure": "a calculated one from the Materials Project"}, "values": {"band_gap_eV": 7.48, "gap_type": "indirect", "valence_top_at": "zone-boundary point k = (0, 0, 0.5)", "conduction_bottom_at": "Γ", "least_direct_gap_eV": 7.67, "least_direct_gap_at": "near k = (0, 0, 0.17)", "numerical_error_eV": 0.25, "quasiparticle_weight_at_valence_top": 0.81, "quasiparticle_weight_at_conduction_bottom": 0.86, "gap_between_the_same_states_in_r²SCAN_eV": 4.72, "gap_between_the_same_states_with_bare_exchange_eV": 14.0, "band_gap_with_spin_orbit_eV": 7.48, "least_direct_gap_with_spin_orbit_eV": 7.67}, "ground_state": {"method": "r²SCAN+rVV10", "program": "dft", "energy_above_hull_meV_per_atom": 47, "band_gap_eV": 4.64, "magnetic_order": "none"}, "notes_on_the_results": {"notes": ["G₀W₀ starts from r²SCAN without rVV10, whose gap on this structure is 4.71 eV.", "On 32 k-points, with the screening and the empty bands cut off at 100 eV, G₀W₀'s gap is an unconverged 7.01 eV between the two states that form the edges with the basis correction, but before the bands mix. Extrapolating the mesh, from 16 and 32 points, changes that by 0.00 eV. The DFT code's own correction for the incomplete basis, taken from two further runs on that finer mesh, one without it and one with it and with the program's own choice of bands and screening cutoff, changes it by +0.51 eV. The self-energy's off-diagonal terms, which let the bands mix, are from one more run on that mesh, and change the gap by −0.04 eV. The numerical error is about ±0.25 eV, mostly from the basis. The basis's share of that error isn't measured for this crystal, but is taken as 40% of the correction, and at least 0.25 eV. That of the mixing isn't estimated, and is left out.", "Where r²SCAN mixes Zn's filled 3d levels into the valence top, the off-diagonal terms can undo part of that and raise the top, though no second code has checked by how much.", "The weights Z, the gaps between the same states and any remark on the bands' order are for the states before they mix.", "The compact d levels of Zn converge very slowly with the basis in GW, so where they form a band edge, the gap rests on the DFT code's correction for that basis, and may be off by a few tenths of an eV. Its accuracy isn't established for Zn, where the error may be larger.", "Spin–orbit coupling changes r²SCAN's gap by under 0.02 eV.", "The quasiparticle equation is linearised, but for the off-diagonal terms' effect, which is the difference between its roots with and without them. The weights Z are from the runs without the basis correction.", "The DFT code gives the quasiparticle levels and their correction for the basis, and our own scripts extrapolate them in k-points and interpolate them onto a denser mesh of k-points."]}, "run_times": {"this_property": ["G₀W₀@r²SCAN quasiparticle energies with their ground state (22 atoms, 16 k-points, 611 bands, 100 eV screening cutoff): 75 s on 4 vCPUs (Intel Xeon).", "G₀W₀@r²SCAN quasiparticle energies with their ground state (22 atoms, 32 k-points, 611 bands, 100 eV screening cutoff): 37 s on 16 vCPUs (Intel Xeon).", "r²SCAN+rVV10 single point with band energies, 2 runs (22 atoms, 48 k-points): 11 s (bands at 1 k-point) and 12 s (bands at 7 k-points) on 4 vCPUs (Intel Xeon).", "G₀W₀@r²SCAN quasiparticle energies without the basis correction, with their ground state (22 atoms, 32 k-points, 611 bands, 100 eV screening cutoff): 4.2 min on 4 vCPUs (Intel Xeon).", "G₀W₀@r²SCAN quasiparticle energies with the basis correction, with their ground state (22 atoms, 32 k-points, 367 bands, 100 eV screening cutoff): 3.0 min on 4 vCPUs (Intel Xeon).", "G₀W₀@r²SCAN quasiparticle energies with the basis correction and off-diagonal terms, with their ground state (22 atoms, 32 k-points, 367 bands, 100 eV screening cutoff): 70 s on 4 vCPUs (Intel Xeon).", "r²SCAN single point, 2 runs (22 atoms): 8 s (48 k-points) and 18 s (160 k-points) on 4 vCPUs (AMD EPYC).", "r²SCAN single point with band energies (22 atoms, 48 k-points, bands at 72 k-points): 10 s on 16 vCPUs (AMD EPYC).", "r²SCAN single point with band energies, 2 runs (22 atoms, 48 k-points): 10 s (bands at 7 k-points) and 12 s (bands at 15 k-points) on 4 vCPUs (AMD EPYC).", "r²SCAN+SOC single point with band energies (22 atoms, 48 k-points, with a search for the band edges over many further k-points): 9 s on 16 vCPUs (Intel Xeon).", "Together these used 58 vCPU-minutes."]}}